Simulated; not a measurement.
{"formula": "VRhZn", "space_group": "P4/nmm", "property": "surface energy and work function", "of": {"face": "(1 0 1)", "termination": "VZn, with 2 Rh at 0.94 Å beneath it as cut"}, "method": {"name": "r²SCAN on a slab", "program": "dft", "known_error": "In our r²SCAN tests, work functions were 0.2 eV too low on average and up to 0.7 (37 faces of 16 crystals), and five elements' mean surface energies within 21% of measurement; compounds' are untested."}, "notes": ["The surface stress is rough: in our test on one face of a metal, it went from 0.8 to 1.9 N/m with the mesh and the thickness.", "The slab is bare and stoichiometric. A learned potential (PET-OMat) chose its cut and starting positions, from which r²SCAN relaxed it. A reconstruction may have been missed, and no other thickness was tried."], "values": {"surface_energy_J_per_m2": 2.29, "work_function_eV": 4.1, "tensile_surface_stress_averaged_over_directions_N_per_m": 3.1, "outer_atoms_move_out_from_slab_middle_A": {"V": -0.2, "Zn": 0.0}}, "structure": {"origin_choice": 2, "cell": {"a": 2.972, "c": 9.097}, "sites": [["V", "2c", 0.25, 0.25, 0.0837], ["Rh", "2c", 0.25, 0.25, 0.7579], ["Zn", "2c", 0.25, 0.25, 0.4162]], "relaxed_in": "r²SCAN", "starting_structure": "a guess, made by putting other elements into another crystal's structure, and relaxing or resizing it with learned potentials", "slab": {"atoms": 30, "thickness_A": 14.1, "surface_cell": {"a": 2.97, "b": 9.57, "gamma": 90.0}}}, "ground_state": {"method": "r²SCAN", "program": "dft", "energy_above_hull_meV_per_atom": 6, "magnetic_order": "none"}, "notes_on_the_results": {"notes": ["The cut breaks 14.1 Rh–Zn (2.63 Å), 14.1 V–Rh (2.55 Å), 14.1 V–V (2.60 to 2.97 Å), 14.1 Zn–Zn (2.60 to 2.97 Å), 7.0 Rh–Rh (2.97 Å) and 7.0 V–Zn (3.02 Å) bonds per nm², for the two new faces together.", "Another cut of this face gives 2.37 J/m²."]}, "run_times": {"this_property": ["The learned potential PET-OMat, first guess at the structure, which DFT may not use (6 atoms): 10 s on 4 vCPUs (AMD EPYC).", "The learned potential PET-OMat, screening and relaxations of candidate slabs, 3 runs (at most 112 atoms): from 39 s (1 face) to 2.2 min (14 faces) on 16 vCPUs (AMD EPYC), summing to 3.7 min.", "r²SCAN relaxation in a fixed cell, 5 runs (cell with vacuum): from 7 s (12 atoms, 169 k-points, 4 steps) to 2.1 min (60 atoms, 26 k-points, 5 steps) on 16 vCPUs, summing to 4.7 min.", "r²SCAN single point, 4 runs: from 19 s (6 atoms, 2,888 k-points) to 35 s (6 atoms, 2,622 k-points) on 4 vCPUs (AMD EPYC), summing to 1.7 min.", "r²SCAN single point, 5 runs: from 18 s (12 atoms, 1,254 k-points) to 97 s (60 atoms, 57 k-points, cell with vacuum) on 16 vCPUs (AMD EPYC), summing to 4.1 min.", "Together these used 3.5 vCPU-hours.", "These runs were for 5 cuts of its faces together."]}}